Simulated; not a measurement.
{"material": "amorphous Zr₅₀N₄₀Ir₁₀", "nominal_atomic_percent": {"Ir": 10.0, "N": 40.0, "Zr": 50.0}, "how_its_cells_were_made": "The learned potential PET-MAD-S 1.6 cooled 6 melts of about 100 atoms (starting temperature 3900 to 4200 K) at 86 to 92 K/ps, with its pressure corrected to DFT's, to 45% of their starting temperature, and then to 300 K in a few ps. VASP, in r²SCAN at one k-point, without spin, then relaxed each glass's atoms and volume at 0 K. Springs keep nitrogen atoms from pairing while a cell is hot, so a real melt might lose that nitrogen as gas. So fast a quench leaves more disorder than a real glass has, and the composition may really crystallise or unmix.", "cell": "Number 3 of 6. One cell's values scatter about the glass's.", "atoms_in_the_cell": {"Ir": 10, "N": 40, "Zr": 50}, "structure": {"method": "A learned potential's quench, relaxed in r²SCAN by VASP.", "cubic_cell_side_angstrom": 11.573, "positions_angstrom": {"Ir": [[9.24, 6.99, 10.15], [6.06, 1.36, 8.14], [8.23, 8.77, 6.07], [10.51, 4.51, 2.08], [3.34, 2.36, 1.24], [11.28, 8.51, 9.9], [5.43, 3.9, 9.08], [11.38, 2.28, 3.22], [5.07, 0.5, 0.89], [0.99, 8.84, 7.73]], "N": [[2.26, 2.22, 8.86], [9.24, 1.62, 6.09], [0.36, 3.08, 6.83], [5.83, 8.64, 9.15], [3.06, 9.34, 0.55], [8.66, 9.22, 1.16], [4.2, 9.89, 6.33], [10.99, 0.42, 8.15], [2.09, 0.51, 6.43], [7.5, 4.19, 0.09], [8.7, 0.86, 0.33], [2.99, 6.46, 8.86], [0.3, 1.07, 10.82], [8.73, 0.08, 3.39], [10.96, 5.71, 5.98], [4.13, 8.2, 3.64], [2.88, 11.24, 10.07], [6.3, 10.5, 11.53], [2.55, 4.87, 6.0], [7.21, 2.74, 2.76], [8.22, 5.25, 7.49], [7.57, 6.52, 2.95], [3.92, 2.08, 4.88], [6.33, 9.23, 2.77], [8.46, 10.83, 9.48], [3.72, 5.72, 11.4], [8.38, 4.19, 5.06], [6.34, 7.21, 0.27], [11.44, 10.67, 4.92], [1.08, 6.81, 0.77], [1.47, 8.08, 5.73], [10.53, 8.0, 3.24], [2.1, 5.54, 3.53], [11.38, 10.57, 1.12], [2.5, 10.89, 3.39], [0.77, 3.98, 10.54], [5.91, 11.42, 4.52], [4.81, 5.16, 2.48], [9.61, 3.09, 8.84], [5.51, 4.79, 5.45]], "Zr": [[8.12, 4.43, 9.5], [5.65, 7.2, 2.21], [6.96, 7.0, 7.76], [7.96, 11.41, 5.34], [2.75, 4.46, 9.87], [4.22, 5.43, 7.21], [7.08, 0.62, 10.58], [1.77, 11.1, 0.32], [8.34, 8.47, 3.26], [4.42, 9.96, 10.61], [10.99, 8.7, 5.22], [6.81, 3.68, 6.61], [7.36, 10.86, 1.88], [8.56, 2.78, 1.16], [2.49, 2.71, 6.85], [0.74, 2.61, 0.65], [9.77, 6.87, 7.49], [1.26, 6.25, 7.31], [2.11, 10.23, 5.41], [6.78, 10.24, 8.02], [9.88, 3.88, 6.75], [5.1, 6.65, 10.08], [8.21, 6.04, 0.75], [0.43, 6.55, 2.68], [3.91, 1.58, 9.92], [10.65, 8.64, 0.94], [8.96, 2.38, 4.11], [4.0, 9.95, 2.35], [9.41, 5.84, 4.21], [2.31, 1.38, 3.5], [3.83, 8.43, 7.85], [5.65, 9.23, 4.94], [5.36, 4.06, 0.32], [4.6, 0.44, 6.12], [6.72, 4.64, 3.66], [3.85, 4.12, 4.25], [10.25, 11.36, 11.0], [2.16, 7.69, 10.65], [5.52, 1.61, 3.29], [10.78, 11.34, 3.03], [0.71, 4.32, 4.85], [2.81, 5.08, 1.54], [9.98, 9.98, 8.14], [11.27, 5.59, 11.26], [8.85, 1.22, 8.09], [0.11, 2.48, 9.09], [1.53, 11.36, 8.48], [2.95, 7.02, 4.8], [7.51, 8.85, 10.78], [11.44, 1.09, 5.99]]}}, "density": {"method": "The volume that VASP's r²SCAN gave after the learned potential's quench.", "known_error": "Against 31 measured amorphous metals it was 3% high on average, and its root-mean-square error in a change was 9%.", "g_per_cm3": 7.55}, "resistivity": {"method": "Calculated by the Kubo–Greenwood formula, in r²SCAN without spin, by our plane-wave PAW DFT code, at 500 eV on a shifted 3×3×3 mesh. The formula's delta function is broadened to a half-width of 0.1 eV at 1/e of its height. The conductivity is averaged over the axes. The structure is VASP's relaxed one, with no thermal motion, so the temperature enters only by the Fermi function. Spin–orbit coupling, localisation beyond the cell, and a real sample's impurities, voids and surfaces are left out.", "known_error": "It narrowly missed our bar on 93 measured amorphous metals with under 40% of Mn, Fe and Co. It was about 10% low on average, and the root-mean-square error of the logarithm was 26% (32% among films), against 53% for one constant. By a split made afterwards, the 71 that are based on transition metals give 21% against 28%, with 83% of clearly different pairs in the right order, where our bar is 85%. All ten that measure over 300 µΩ cm came out at 0.4 to 0.7 of that. Only one of the 93 held nitrogen, and none was a boride or phosphide of an early transition metal.", "cautions": ["Some of these results are doubtful; see the notes after them."], "at_300_k_microohm_cm": 588.0, "at_other_broadenings_microohm_cm": {"0.05 eV": 695.0, "0.2 eV": 479.0, "0.4 eV": 380.0}, "notes_on_the_results": {"cautions": ["In this cell, the program found no broadening at which the conductivity is level at 300 K.", "The ten checked alloys that were calculated at over 200 µΩ cm came out at 0.5 to 1.4 of their measured values, and mostly too low."]}}, "density_of_states": {"method": "Our sums over the same levels, in r²SCAN without spin, by our plane-wave PAW DFT code, each broadened by exp(−x²/s²) with s = 0.15 eV, and counting both spins.", "known_error": "It wasn't checked against measurements. A measured Sommerfeld coefficient is larger than the bare one, by the electrons' coupling to vibrations and spins.", "at_the_fermi_level_per_ev_and_atom": 0.32}, "run_times": ["r²SCAN ground state and Kubo–Greenwood sums in our DFT code (100 atoms): 162 s on 16 vCPUs (AMD EPYC)."]}